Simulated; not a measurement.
{"material": "amorphous SiO₂/largely crystalline HfO₂ with an oxide layer of 75% Th and 25% Mg", "family": "dipole layers between amorphous silica and largely crystalline hafnia", "design": {"dopant": "Th", "codopant": "Mg", "share": 25}, "added_cations_1e14_per_cm2": {"Mg": 1.81, "Th": 5.44}, "method": "Learned potentials made this structure. NEP89 quenched the two films, and PET-MAD relaxed them, and then, with every mass set to 25 u, melted the middle of the stack at 5000 K, held it at 3200 K for 4.5 ps, cooled it to 1400 K in 9 ps and then to 100 K, and relaxed it. r²SCAN at 500 eV (PAW, Γ point, dipole correction) then relaxed it for up to 12 steps, towards 0.12 eV/Å. Atoms tagged 0 stayed where the potentials put them, and those tagged 2 moved as one body. The undoped stacks' and crystalline oxides' values were calculated beforehand in the DFT code, with the same PAW files. A threshold shift is the vacuum step of a blank, which is the same stack with a layer of HfO₂, less this stack's.", "check_against_measurements": "This method missed its check: for six elements, differences between mean shifts were 0.32 V off, where 0.25 was allowed and predicting no change gives 0.44. That supports a large change's direction, and not its size. The other quantities are unchecked. No measured shift was compared for Th.", "limits": "There is no silicon channel, gate metal or fixed charge, and the layer was put at the interface by hand. The potentials have no explicit long-range electrostatics. PET-MAD's energies favour large dipoles more than r²SCAN's do, so it probably exaggerates differences between layers. The slab's free faces can set its gap. The melt's height is fixed by an assumed volume for each oxide, which the added thickness mostly repeats.", "note": "This is one small glass. Its step scatters from glass to glass by 0.6 to 1.2 V, depending on the layer, so only the mean of many is a prediction. A state's shares are as the DFT code divides it among the atoms, and another division would give other shares.", "zero_of_the_shifts": "The blank only adds HfO₂ to HfO₂, which should shift nothing, yet its vacuum step lies 0.26 ± 0.05 V from that of the stack with no layer, for an unknown cause. So the zero of these shifts is unsure by about that much, and those from the blank were mostly more negative than the measured ones.", "threshold_shift_of_all_cells_V": {"mean": -0.426, "standard_error": 0.066, "cells": 126, "mean_from_the_stack_with_no_layer": -0.151}, "r2SCAN": {"vacuum_step_hafnia_less_silica_eV": -0.733, "slab_gap_eV": 4.087, "highest_filled_state_shares": {"O": 0.94, "Si": 0.0, "Hf": 0.01, "Th": 0.04, "Mg": 0.0}, "lowest_empty_state_shares": {"O": 0.42, "Si": 0.0, "Hf": 0.49, "Th": 0.08, "Mg": 0.0}, "threshold_shift_V": -0.294, "largest_force_left_eV_per_angstrom": 0.07, "dopants": {"Mg": {"effective_coordination_number": 3.96, "oxygen_bond_angstrom": 2.007, "share_of_its_oxygens_on_Si": 0.25, "share_of_its_oxygens_on_Hf": 0.62}, "Th": {"effective_coordination_number": 5.75, "oxygen_bond_angstrom": 2.359, "share_of_its_oxygens_on_Si": 0.24, "share_of_its_oxygens_on_Hf": 0.72}}, "Si_O_Si_bridges": 44, "oxygens_on_one_Si": 8, "O_O_bonds": 0}, "structure_from_the_learned_potentials": {"cell_angstrom": [10.5, 10.5, 29.0], "elements": "O Si O Si O O O O O O Si O Si O O O O Si O Si O O O Si O O Si O O O O Si Si Si O O Si O Si O O O O O O O Si Si Si O Si O Si Si O Si O O O O Si O Si Si O O O O O O Si O O Hf O O O O O O O Hf O O Hf O O Hf Hf Hf Hf O O O O O Hf O O O O O Hf O Hf Hf Hf O Hf O Hf Hf O O O Hf O Hf Hf O O O O Hf O O O O O O Hf O O Hf O O Hf O O Hf Hf O O O Th O O O Mg Th Th Mg O O Th O O O O Th Th O O O O O", "tags": "1000110001011011010110111001100111110001110011100010011110000100000001001121121222111222111222112121122121211221121121122122122221122211211222111111111111111111111111", "positions_angstrom": [[1.655, 3.101, 10.172], [8.499, 0.38, 6.281], [6.005, 5.307, 7.874], [9.253, 5.872, 6.816], [6.633, 3.391, 12.694], [6.801, 4.007, 9.927], [2.183, 1.842, 8.062], [8.112, 10.235, 7.724], [0.698, 2.908, 6.142], [6.165, 9.053, 9.21], [9.8, 2.844, 6.989], [7.818, 7.437, 10.297], [1.017, 1.892, 9.176], [5.594, 0.103, 7.255], [3.158, 6.871, 12.124], [10.194, 8.677, 9.613], [1.512, 9.627, 7.731], [6.314, 8.011, 10.426], [10.091, 1.973, 8.325], [9.3, 7.318, 9.623], [4.301, 3.73, 9.571], [7.318, 10.379, 5.269], [6.721, 1.054, 9.561], [3.451, 6.975, 10.529], [6.127, 8.682, 11.886], [7.854, 5.862, 5.984], [1.434, 7.113, 5.967], [10.13, 6.267, 10.539], [2.834, 8.252, 9.707], [1.994, 0.681, 5.701], [9.397, 4.352, 7.355], [9.732, 5.724, 12.029], [10.258, 9.875, 10.7], [2.977, 4.149, 10.389], [3.126, 4.226, 12.037], [9.47, 1.144, 13.088], [5.011, 2.874, 6.066], [5.503, 6.865, 5.766], [4.252, 7.87, 5.774], [9.625, 0.569, 15.563], [8.718, 10.373, 10.687], [0.725, 0.702, 10.267], [9.069, 6.907, 8.08], [4.816, 9.271, 5.058], [9.823, 6.804, 13.238], [5.077, 6.946, 10.302], [7.467, 3.778, 11.387], [2.5, 8.381, 8.122], [2.096, 2.129, 6.458], [8.59, 2.023, 6.259], [6.207, 9.857, 13.001], [5.71, 4.23, 5.485], [5.738, 3.947, 8.75], [3.294, 5.545, 13.114], [2.225, 5.498, 14.328], [7.647, 1.032, 10.91], [7.339, 9.533, 14.16], [1.685, 7.072, 7.586], [0.053, 6.23, 5.848], [9.991, 10.393, 5.975], [1.025, 9.971, 6.2], [8.411, 2.47, 11.05], [6.66, 10.376, 8.437], [6.28, 5.552, 6.272], [3.852, 8.416, 7.241], [5.303, 1.534, 5.184], [3.381, 3.003, 6.032], [5.571, 2.79, 7.611], [1.128, 8.597, 5.372], [8.208, 5.151, 11.804], [5.718, 0.02, 5.632], [2.946, 6.941, 5.281], [5.348, 0.434, 17.826], [5.914, 9.656, 15.907], [6.404, 9.218, 22.122], [6.626, 5.698, 17.878], [8.121, 7.584, 19.281], [6.401, 3.971, 22.123], [4.877, 10.015, 13.904], [8.154, 3.645, 23.934], [8.153, 8.896, 23.935], [4.651, 5.085, 22.417], [2.156, 0.758, 13.398], [1.103, 0.076, 20.392], [0.407, 1.869, 16.545], [9.902, 9.219, 22.119], [1.16, 1.202, 23.882], [8.152, 10.334, 22.409], [2.294, 4.229, 18.472], [2.926, 0.6, 19.726], [8.358, 3.872, 18.374], [9.905, 1.244, 21.928], [4.654, 1.202, 23.881], [2.9, 3.972, 22.124], [0.236, 2.914, 14.718], [9.358, 5.672, 17.866], [4.654, 10.333, 22.41], [4.717, 10.458, 20.342], [1.151, 3.643, 23.942], [8.079, 10.463, 20.138], [8.96, 2.891, 16.735], [6.403, 6.495, 21.932], [2.902, 7.749, 23.514], [4.589, 5.506, 20.223], [2.902, 2.496, 23.509], [5.465, 2.421, 17.062], [9.903, 2.498, 23.51], [8.452, 4.589, 14.602], [9.827, 0.9, 19.785], [1.148, 8.896, 23.936], [1.152, 5.083, 22.416], [9.881, 6.508, 19.669], [4.076, 9.077, 16.138], [2.905, 1.249, 21.922], [6.653, 2.895, 18.482], [6.388, 6.291, 19.821], [4.648, 3.643, 23.938], [7.9, 7.282, 17.162], [2.823, 10.214, 14.982], [9.906, 3.968, 22.123], [8.146, 1.206, 23.879], [2.569, 2.395, 19.122], [1.159, 6.455, 23.886], [1.151, 10.335, 22.408], [5.385, 8.013, 19.375], [2.907, 6.499, 21.929], [2.901, 9.223, 22.127], [9.902, 6.494, 21.932], [8.154, 6.454, 23.887], [2.285, 1.123, 16.222], [6.334, 9.819, 19.208], [6.401, 1.245, 21.923], [4.654, 8.892, 23.935], [6.404, 7.746, 23.514], [0.141, 4.486, 12.552], [8.138, 5.131, 20.239], [9.903, 7.751, 23.511], [9.603, 2.772, 19.413], [3.979, 3.797, 17.331], [6.401, 2.497, 23.507], [8.155, 5.084, 22.414], [4.653, 6.452, 23.891], [0.632, 7.84, 18.977], [1.011, 3.854, 17.087], [4.717, 5.758, 16.274], [0.21, 9.395, 12.141], [3.005, 6.152, 17.846], [6.319, 1.204, 15.602], [6.579, 4.84, 13.949], [10.457, 5.252, 15.059], [9.777, 9.219, 14.208], [1.069, 9.232, 17.564], [9.367, 7.51, 15.846], [7.268, 9.233, 17.421], [8.161, 2.216, 14.623], [0.12, 0.444, 18.016], [2.714, 5.666, 9.891], [6.012, 3.911, 15.7], [2.75, 9.418, 18.66], [2.961, 7.399, 19.669], [0.806, 2.207, 12.637], [6.302, 7.386, 15.872], [4.745, 5.589, 13.865], [1.238, 9.109, 15.463], [6.71, 0.696, 12.201], [1.221, 5.349, 20.024]]}, "structure_after_r2SCAN": {"cell_angstrom": [10.5, 10.5, 29.0], "elements": "O Si O Si O O O O O O Si O Si O O O O Si O Si O O O Si O O Si O O O O Si Si Si O O Si O Si O O O O O O O Si Si Si O Si O Si Si O Si O O O O Si O Si Si O O O O O O Si O O Hf O O O O O O O Hf O O Hf O O Hf Hf Hf Hf O O O O O Hf O O O O O Hf O Hf Hf Hf O Hf O Hf Hf O O O Hf O Hf Hf O O O O Hf O O O O O O Hf O O Hf O O Hf O O Hf Hf O O O Th O O O Mg Th Th Mg O O Th O O O O Th Th O O O O O", "tags": "1000110001011011010110111001100111110001110011100010011110000100000001001121121222111222111222112121122121211221121121122122122221122211211222111111111111111111111111", "positions_angstrom": [[1.673, 3.128, 10.131], [8.499, 0.38, 6.281], [6.005, 5.307, 7.874], [9.253, 5.872, 6.816], [6.723, 3.39, 12.62], [6.827, 4.042, 9.894], [2.183, 1.842, 8.062], [8.112, 10.235, 7.724], [0.698, 2.908, 6.142], [6.191, 9.011, 9.14], [9.8, 2.844, 6.989], [7.866, 7.444, 10.303], [1.021, 1.903, 9.166], [5.594, 0.103, 7.255], [3.17, 6.874, 12.092], [10.216, 8.695, 9.518], [1.512, 9.627, 7.731], [6.351, 8.002, 10.377], [10.091, 1.973, 8.325], [9.34, 7.33, 9.61], [4.315, 3.716, 9.566], [7.318, 10.379, 5.269], [6.715, 1.038, 9.57], [3.486, 6.985, 10.502], [6.152, 8.734, 11.797], [7.854, 5.862, 5.984], [1.434, 7.113, 5.967], [10.209, 6.294, 10.502], [2.863, 8.267, 9.698], [1.994, 0.681, 5.701], [9.397, 4.352, 7.355], [9.847, 5.698, 11.986], [10.301, 9.87, 10.631], [2.992, 4.17, 10.357], [3.162, 4.226, 12.0], [9.613, 1.183, 12.903], [5.011, 2.874, 6.066], [5.503, 6.865, 5.766], [4.252, 7.87, 5.774], [9.784, 0.532, 15.361], [8.767, 10.382, 10.608], [0.779, 0.697, 10.234], [9.069, 6.907, 8.08], [4.816, 9.271, 5.058], [9.935, 6.765, 13.203], [5.112, 6.936, 10.282], [7.546, 3.793, 11.32], [2.5, 8.381, 8.122], [2.096, 2.129, 6.458], [8.59, 2.023, 6.259], [6.302, 9.873, 12.926], [5.71, 4.23, 5.485], [5.738, 3.947, 8.75], [3.382, 5.546, 13.061], [2.394, 5.48, 14.339], [7.725, 1.056, 10.864], [7.446, 9.476, 14.042], [1.685, 7.072, 7.586], [0.053, 6.23, 5.848], [9.991, 10.393, 5.975], [1.025, 9.971, 6.2], [8.476, 2.498, 10.929], [6.66, 10.376, 8.437], [6.28, 5.552, 6.272], [3.852, 8.416, 7.241], [5.303, 1.534, 5.184], [3.381, 3.003, 6.032], [5.571, 2.79, 7.611], [1.128, 8.597, 5.372], [8.313, 5.147, 11.748], [5.718, 0.02, 5.632], [2.946, 6.941, 5.281], [5.397, 0.307, 17.616], [6.01, 9.546, 15.771], [6.428, 9.055, 21.903], [6.695, 5.566, 17.686], [8.173, 7.416, 19.126], [6.426, 3.808, 21.904], [4.968, 10.042, 13.809], [8.179, 3.482, 23.715], [8.178, 8.734, 23.716], [4.676, 4.922, 22.198], [2.236, 0.578, 13.273], [1.132, -0.082, 20.179], [0.527, 1.797, 16.424], [9.927, 9.056, 21.899], [1.185, 1.04, 23.662], [8.177, 10.171, 22.189], [2.392, 4.137, 18.348], [2.931, 0.466, 19.492], [8.389, 3.745, 18.173], [9.93, 1.082, 21.708], [4.679, 1.04, 23.662], [2.924, 3.809, 21.905], [0.408, 2.899, 14.624], [9.428, 5.539, 17.651], [4.678, 10.17, 22.19], [4.702, 10.268, 20.126], [1.175, 3.48, 23.722], [8.11, 10.317, 19.932], [9.07, 2.783, 16.567], [6.427, 6.332, 21.713], [2.927, 7.586, 23.294], [4.62, 5.346, 20.0], [2.927, 2.333, 23.29], [5.493, 2.328, 16.838], [9.928, 2.336, 23.29], [8.573, 4.548, 14.537], [9.851, 0.759, 19.582], [1.173, 8.733, 23.716], [1.177, 4.921, 22.197], [9.936, 6.344, 19.488], [4.196, 8.864, 15.92], [2.93, 1.086, 21.702], [6.69, 2.764, 18.257], [6.423, 6.142, 19.613], [4.673, 3.48, 23.718], [7.983, 7.175, 17.007], [2.934, 10.11, 14.87], [9.93, 3.805, 21.903], [8.17, 1.043, 23.66], [2.555, 2.262, 18.911], [1.183, 6.293, 23.666], [1.176, 10.172, 22.189], [5.427, 7.864, 19.142], [2.932, 6.336, 21.71], [2.926, 9.06, 21.908], [9.927, 6.332, 21.712], [8.179, 6.292, 23.668], [2.426, 1.067, 16.074], [6.356, 9.704, 19.024], [6.426, 1.083, 21.704], [4.678, 8.73, 23.716], [6.428, 7.584, 23.294], [0.261, 4.459, 12.461], [8.174, 4.967, 20.026], [9.928, 7.588, 23.292], [9.618, 2.627, 19.223], [4.037, 3.73, 17.168], [6.425, 2.335, 23.288], [8.179, 4.922, 22.195], [4.678, 6.289, 23.672], [0.681, 7.691, 18.827], [1.086, 3.794, 16.984], [4.76, 5.7, 16.118], [0.266, 9.292, 12.021], [3.038, 6.084, 17.683], [6.461, 1.13, 15.454], [6.723, 4.859, 13.86], [10.556, 5.2, 15.063], [9.902, 9.136, 14.095], [1.05, 9.065, 17.384], [9.517, 7.486, 15.788], [7.347, 9.118, 17.289], [8.262, 2.146, 14.471], [0.175, 0.32, 17.822], [2.751, 5.681, 9.845], [6.046, 3.856, 15.538], [2.76, 9.304, 18.402], [3.015, 7.333, 19.486], [0.998, 2.189, 12.595], [6.441, 7.281, 15.683], [4.875, 5.596, 13.698], [1.349, 9.004, 15.338], [6.84, 0.737, 12.196], [1.253, 5.2, 19.86]]}, "run_times": ["melt and quench of 2 cells with the learned potential PET-MAD, 64 runs (166 atoms): 3,061 to 6,061 s each on 4 vCPUs (AMD EPYC, Intel Xeon).", "r²SCAN relaxation, 127 runs (166 atoms): 162 to 914 s each on 16 vCPUs (AMD EPYC, Intel Xeon).", "HSE06 single point, 4 runs (166 atoms): 492 to 948 s each on 16 vCPUs (AMD EPYC, Intel Xeon)."]}